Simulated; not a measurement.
{"formula": "SrNb4O6", "space_group": "P4/mmm", "property": "band gap", "method": {"name": "HSE06, without phonons or spin–orbit coupling", "program": "dft", "known_error": "In our tests HSE06 closed several narrow gaps, of up to 0.3 eV, and an optical one of 0.75 eV. A zero can also be false where the real crystal has a lower symmetry."}, "notes": ["The calculation keeps the crystal's symmetry, so it could miss a gap that needs orbitals or charges to order, or atoms to pair."], "caution": "The crystal's structure or ground state is in some doubt; see the notes after the results.", "values": {"band_gap_eV": 0.0}, "structure": {"cell": {"a": 4.173, "c": 16.227}, "sites": [["Sr", "2g", 0, 0, 0.1247], ["Nb", "1c", 0.5, 0.5, 0], ["Nb", "1d", 0.5, 0.5, 0.5], ["Nb", "2h", 0.5, 0.5, 0.2486], ["Nb", "4i", 0, 0.5, 0.3685], ["O", "2e", 0, 0.5, 0.5], ["O", "2f", 0, 0.5, 0], ["O", "2g", 0, 0, 0.3738], ["O", "2h", 0.5, 0.5, 0.1191], ["O", "4i", 0, 0.5, 0.2379]], "relaxed_in": "r²SCAN", "starting_structure": "a calculated one from the Materials Project"}, "ground_state": {"method": "r²SCAN", "program": "dft", "energy_above_hull_meV_per_atom": 12, "band_gap_eV": 0.0, "magnetic_order": "none"}, "notes_on_the_results": {"notes": ["The remaining notes are on the crystal's structure and ground state.", "Another structure of this formula, in space group P4/mmm too but with its atoms arranged differently, lies 7 meV per atom below the crystal."]}, "run_times": {"this_property": ["HSE06 single point with band energies (22 atoms, 50 k-points, bands at 5 k-points): 2.2 min on 16 vCPUs (AMD EPYC).", "HSE06 single point (22 atoms, 50 k-points): 39 s on 16 vCPUs (AMD EPYC).", "Together these used 46 vCPU-minutes."]}}